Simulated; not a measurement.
{"formula": "SrBiCuS3", "space_group": "P2_1/m", "property": "elastic stiffness", "method": {"name": "r²SCAN, from the stresses under strains of about 1% with the atoms relaxed, at 0 K", "program": "dft", "known_error": "In our tests of r²SCAN on semiconductors and insulators without moments, the bulk modulus was typically 6% from the measured one (167 crystals), and the shear modulus 4%, mostly too high (57)."}, "notes": ["The constants are the independent ones, in Voigt's notation, with x along a and y in the plane of a and b.", "The first three moduli are a polycrystal's, as Hill's means of Reuss's and Voigt's bounds, and they give the sound speeds and the Debye temperature. The hydrostatic bulk modulus is a single crystal's, in the limit of zero pressure. The minimum conductivity is Cahill's estimate of what vibrations alone would carry in the same solid fully disordered, at high temperature, and isn't the crystal's.", "An elastically stable crystal can still have unstable vibrations.", "The values leave out spin–orbit coupling.", "The remaining notes are on the crystal's structure and ground state.", "The ground state's two gaps alone don't show whether spin–orbit coupling has inverted the bands.", "r²SCAN puts Cu's and Ag's filled d levels too high, so such a compound's gap is typically 0.6 to 1.1 eV too narrow, and can close.", "With spin–orbit coupling a gap in r²SCAN is usually too narrow, unless the bands are inverted, so it needn't be nearer the real one than the gap without."], "caution": "The crystal's structure or ground state is in some doubt; see the notes after the results.", "structure": {"cell": {"a": 8.471, "b": 3.974, "c": 8.665, "beta": 102.6}, "sites": [["Sr", "2e", 0.178, 0.25, 0.2358], ["Bi", "2e", 0.6661, 0.25, 0.1688], ["Cu", "2e", 0.08, 0.25, 0.5825], ["S", "2e", 0.1057, 0.25, 0.8637], ["S", "2e", 0.5728, 0.25, 0.8331], ["S", "2e", 0.7949, 0.25, 0.4936]], "relaxed_in": "r²SCAN", "starting_structure": "a calculated one from the Alexandria database"}, "values": {"bulk_modulus_GPa": 55.3, "shear_modulus_GPa": 28.2, "young_modulus_GPa": 72.3, "poisson_ratio": 0.28, "elastically_stable": true, "elastic_constants_GPa": {"C11": 79.0, "C12": 37.9, "C13": 40.4, "C22": 117, "C23": 27.0, "C33": 94.1, "C44": 20.8, "C55": 23.5, "C66": 42.2, "C15": -2.9, "C25": -1.9, "C35": 0.2, "C46": -0.7}, "density_g_per_cm3": 5.32, "hydrostatic_bulk_modulus_GPa": 55.0, "bulk_modulus_bounds_GPa": [55.0, 55.7], "shear_modulus_bounds_GPa": [26.8, 29.6], "universal_anisotropy_index": 0.55, "bulk_over_shear_modulus": 1.96, "young_moduli_along_x_y_z_GPa": [55.1, 98.2, 72.7], "linear_compressibilities_along_x_y_z_per_TPa": [7.27, 4.79, 6.13], "longitudinal_sound_speed_km_per_s": 4.18, "transverse_sound_speed_km_per_s": 2.3, "mean_sound_speed_km_per_s": 2.56, "debye_temperature_K": 266, "minimum_lattice_thermal_conductivity_W_per_m_K": 0.59}, "ground_state": {"method": "r²SCAN", "program": "dft", "energy_above_hull_meV_per_atom": 15, "magnetic_order": "none"}, "notes_on_the_results": {"notes": ["The remaining notes are on the crystal's structure and ground state.", "The crystal lies 15 meV per atom above another structure of this formula, one built by analogy with a form of SrLaCuS₃, in space group Pnma."]}, "run_times": {"this_property": ["r²SCAN relaxation in a fixed cell for the elastic constants, 9 runs (12 atoms, 72 k-points): from 12 s (5 steps) to 23 s (6 steps) on 16 vCPUs, summing to 2.4 min."]}}